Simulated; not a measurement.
{"formula": "La2YIr", "space_group": "Pnma", "property": "electric field gradients and quadrupole couplings", "method": {"name": "r²SCAN", "program": "dft", "known_error": "These runs use the DFT code's usual PAW data, as the ground state did."}, "notes": ["The gradients are for atoms at rest. Vzz is the tensor's principal value of largest size. A coupling is the size of eQVzz/h, for the isotope's tabulated quadrupole moment Q (Stone, IAEA, INDC(NDS)-0833, 2021).", "Spin–orbit coupling is left out, which can move the gradients at and beside Ir. In our tests it moved some heavy elements' by next to nothing, and Bi's in Bi₂Se₃ by over half.", "The gradients are those of the magnetic state, whose order, uneven filling of the orbitals or slight distortion can give a site a gradient or an asymmetry that the structure's symmetry forbids. Where it makes a site's atoms differ, the largest is given. An NQR line leaves out the hyperfine field of that order, which would split it."], "caution": "Some of these results are doubtful; see the notes after them.", "values": {"sites": {"La": {"Vzz_1e21_V_per_m2": -6.06, "asymmetry": 0.71, "isotope": "139La", "quadrupole_coupling_size_MHz": 30.2, "highest_NQR_line_MHz": 6.12}, "Y": {"Vzz_1e21_V_per_m2": -8.83, "asymmetry": 0.17}, "Ir": {"Vzz_1e21_V_per_m2": 19.6, "asymmetry": 0.87, "Vzz_axis": "at 50° to its shortest bond (to Y)", "isotope": "191Ir", "quadrupole_coupling_size_MHz": 388, "highest_NQR_line_MHz": 217}}}, "structure": {"cell": {"a": 7.351, "b": 10.244, "c": 6.459}, "sites": [["La", "8d", 0.1703, 0.0696, 0.1779], ["Y", "4c", 0.0425, 0.25, 0.6602], ["Ir", "4c", 0.376, 0.25, 0.4432]], "relaxed_in": "r²SCAN", "starting_structure": "a calculated one from the Alexandria database"}, "ground_state": {"method": "r²SCAN", "program": "dft", "energy_above_hull_meV_per_atom": 29, "magnetic_order": "ferromagnetic", "kind_of_order_is_decided_in_this_method": false}, "notes_on_the_results": {"notes": ["By Löwdin's projections in the DFT code, Ir's d orbitals hold 8.10 electrons, and dxy + dx²−y² − (dxz + dyz)/2 − dz² is +0.02, with z along the axis of Vzz. These counts move charge from anions to cations, so they compare only between sites with like neighbours, and to about 0.03 electron. A positive imbalance makes Vzz more positive, but uneven p orbitals, which aren't counted, often outweigh it.", "The gradient at Ir is less sure than the known error says.", "At La and Y, a coarser mesh of k-points may change the gradient by up to a quarter, or by 0.04 × 10²¹ V/m² where it is small.", "Where the asymmetry is near 1, Vzz's sign and axis say little.", "The remaining notes are on the crystal's structure and ground state.", "The magnetic order is undecided, since a rougher run with opposed spins, which are slight within the atomic spheres, ended near or below parallel spins and wasn't followed up. DFT often gives a metal weak moments that the real one lacks, so this one's may not be real."]}, "run_times": {"this_property": ["r²SCAN single point with electric field gradients (16 atoms, 400 k-points, spin-polarised): 2.7 min on 16 vCPUs (Intel Xeon).", "r²SCAN single point with electric field gradients on a coarser k-mesh as a check (16 atoms, 200 k-points, spin-polarised): 3.9 min on 16 vCPUs (Intel Xeon).", "r²SCAN single point (16 atoms, 200 k-points, spin-polarised): 78 s on 16 vCPUs (AMD EPYC).", "Together these used 2.1 vCPU-hours."]}}